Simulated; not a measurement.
{"formula": "RbKBa2Br6", "space_group": "R3", "property": "spin–orbit splittings at the band edges", "method": {"name": "r²SCAN with spin–orbit coupling", "program": "dft", "known_error": "In our tests on 11 semiconductors with no atom heavier than tellurium, r²SCAN's split-off energies were typically 5% under the measured ones (in Carrier and Wei, arXiv:cond-mat/0403409), while its gaps are usually too narrow, and its spin splittings have had only one test against measurement (Sakano et al., arXiv:1205.3005)."}, "notes": ["The bands, and so the gap, were made self-consistent with spin–orbit coupling, with no atom moved.", "The remaining notes are on the crystal's structure and ground state.", "The gap of a halide in r²SCAN+rVV10 is typically 25 to 35% too narrow, by our tests."], "caution": "Some of these results are doubtful; see the notes after them.", "values": {"r²SCAN_gap_without_the_coupling_eV": 5.19, "r²SCAN_gap_with_the_coupling_eV": 5.06, "valence_top_at": "Γ", "conduction_bottom_at": "Γ", "valence_spin_splitting_meV": 0, "valence_spin_splitting_coefficient_α_eV_Å": "under 0.05", "conduction_spin_splitting_meV": 0, "conduction_spin_splitting_coefficient_α_eV_Å": "under 0.05"}, "structure": {"cell": {"a": 8.363, "c": 21.027}, "sites": [["Rb", "3a", 0, 0, 0], ["K", "3a", 0, 0, 0.494], ["Ba", "3a", 0, 0, 0.2811], ["Ba", "3a", 0, 0, 0.7842], ["Br", "9b", 0.0129, 0.3018, 0.8831], ["Br", "9b", 0.0339, 0.638, 0.0505]], "relaxed_in": "r²SCAN+rVV10", "starting_structure": "a calculated one from the Alexandria database"}, "ground_state": {"method": "r²SCAN+rVV10", "program": "dft", "energy_above_hull_meV_per_atom": 87, "magnetic_order": "none"}, "notes_on_the_results": {"notes": ["Without the coupling, the valence edge at Γ has three levels within 71 meV. With it, the second pair of levels there lies 47 meV lower than the first, and the third 222 meV lower. The closest fit to one threefold level has a split-off energy of 191 meV. That doesn't count as a value, since without the coupling another level lies only 116 meV beyond them, and may be among those pairs.", "Without the coupling, the conduction edge isn't a threefold level that lies clear of the other bands, so it gets no split-off energy.", "Spins at the valence edge: the band's two branches lie within 1 meV of each other. Near Γ they have no splitting that is linear in k, or one with a coefficient under 0.05 eV Å. The fit gives about 0.011, which is too small to be resolved here.", "Spins at the conduction edge: the band's two branches lie within 1 meV of each other. Near Γ they have no splitting that is linear in k, or one with a coefficient under 0.05 eV Å. The fit gives about 0.020, which is too small to be resolved here."]}, "run_times": {"this_property": ["r²SCAN single point, 2 runs (10 atoms): 10 s (3×3×3 k-mesh) and 18 s (98 k-points) on 4 vCPUs (Intel Xeon).", "r²SCAN single point with band energies, 2 runs (10 atoms, 3×3×3 k-mesh): 11 s (bands at 3 k-points) and 32 s (bands at 43 k-points) on 4 vCPUs (Intel Xeon).", "r²SCAN+SOC single point with band energies (10 atoms, 3×3×3 k-mesh, with a search for the band edges over many further k-points): 57 s on 16 vCPUs (Intel Xeon).", "Together these used 20 vCPU-minutes."]}}